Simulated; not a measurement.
{"formula": "MoF5", "space_group": "C2/m", "property": "relaxed structure and ground state", "method": {"name": "revPBE", "program": "dft", "in_general": "The crystal is relaxed with density functional theory in a plane-wave PAW code, using revPBE, a GGA functional, with spin. DFT starts from a learned potential's guess (PET-MAD or PET-OMat) where that lies near the starting structure, and from the starting structure too where the guess goes far. A few collinear magnetic orders are tried wherever a moment survives, and the relaxation keeps the starting symmetry unless such an order lowers it. All this is at 0 K, for perfectly ordered crystals, without zero-point energy, spin–orbit coupling, a Hubbard U or long-range dispersion forces."}, "caution": "Some of these results are doubtful; see the notes after them.", "structure": {"cell": {"a": 11.861, "b": 15.582, "c": 6.889, "beta": 80.39}, "sites": [["Mo", "4g", 0, 0.1897, 0], ["Mo", "4i", 0.2365, 0, 0.7801], ["F", "4i", 0.1565, 0, 0.5742], ["F", "4i", 0.2676, 0, 0.032], ["F", "8j", 0.0539, 0.1701, 0.2304], ["F", "8j", 0.1068, 0.2727, 0.9022], ["F", "8j", 0.1189, 0.0953, 0.8907], ["F", "8j", 0.1604, 0.4146, 0.3169]], "relaxed_in": "revPBE", "starting_structure": "a calculated one from the Materials Project", "before_relaxation": {"space_group": "C2/m", "cell": {"a": 9.505, "b": 14.109, "c": 5.052, "beta": 96.62}, "sites": [["Mo", "4g", 0, 0.2069, 0], ["Mo", "4i", 0.2596, 0, 0.7422], ["F", "4i", 0.1328, 0, 0.4434], ["F", "4i", 0.3372, 0, 0.0886], ["F", "8j", 0.1055, 0.1878, 0.3192], ["F", "8j", 0.1186, 0.2966, 0.8807], ["F", "8j", 0.1272, 0.1024, 0.8696], ["F", "8j", 0.1272, 0.4053, 0.3667]]}}, "values": {"volume_Å3_per_atom": 26.15, "density_g_per_cm3": 2.02, "formation_energy_eV_per_atom": -2.426, "band_gap_eV": 0.44, "least_direct_gap_eV": 0.45, "magnetic_order": "ferrimagnetic", "net_spin_moment_μB_per_formula_unit": 0.0, "largest_atomic_spin_moment_μB": 0.46}, "notes_on_the_results": {"notes": ["Relaxed MoF₅: space group C2/m, 24 atoms in the primitive cell, 26.15 Å³ per atom, 2.02 g/cm³", "Neighbours: Mo1 and Mo2 have 6 F (4 at 1.83 to 1.86 and 2 at 2.09 Å) [MoF₆ octahedron, uneven bonds, angles 83 to 97°]. F1, F2, F3, F4 and F6 have 1 Mo at 1.83 to 1.86 Å. F5 has 2 Mo at 2.09 Å (179° apart).", "The strongest bonds, judged by their lengths, form separate Mo₄F₂₀ groups, and the shortest contact between those is F–F at 3.72 Å.", "DFT ends in this structure from a learned potential's guess, which lay near the starting structure.", "Formation energy: −2.426 eV per atom, from bcc Mo (space group Im-3m) and F₂ molecules.", "Magnetism: ferrimagnetic, with no net moment. Its opposed Mo moments are equal, as in an antiferromagnet, and it counts as ferrimagnetic only because no symmetry relates their sites. Spins are opposed in all of the Mo1–Mo2 pairs at 4.18 Å and in none of the Mo1–Mo1 pairs at 5.91 Å. The pairs that F bridges at over 140° are Mo–F–Mo at 4.18 Å (179°), all opposed. The moments within atomic spheres, whose radii are about 0.4 of each atom's shortest bond and so grow with it, are Mo1 0.46, Mo2 −0.45, F4 0.06, F6 −0.06 μB.", "This is the lowest state found from 35 collinear starts. On one structure close to the final one, rougher runs with fewer k-points give the states these energies in meV per Mo, by the share of pairs that are opposed: all of Mo1–Mo2 at 4.18 Å, none at 6.08 Å and none of Mo2–Mo2 at 6.78 Å, −38; all of Mo1–Mo2 at 4.18 Å, half at 6.08 Å and none of Mo2–Mo2 at 6.78 Å, −38; this order (all of Mo1–Mo2 at 4.18 Å, all at 6.08 Å and none of Mo2–Mo2 at 6.78 Å), −38; parallel, 0. With each relaxed and with the full k-points, this state lies 33 meV per Mo below parallel spins. The list leaves out further states, from −20 up. In the list, the state at 0 is a metal.", "Band gap (revPBE): 0.44 eV, from the top of the valence bands at Γ in the spin of the negative moments to the bottom of the conduction bands at the zone-boundary point k = (0, 1, 0) in the other. The least direct gap within one spin is 0.45 eV, at Γ. Here k is in the reciprocal axes of the conventional cell."], "on_the_method": {"caveats": ["Its layers, chains or molecules are all but unbound in this functional, so its volume probably depends on where the relaxation stopped."]}}, "run_times": {"this_calculation": ["revPBE single point, 12 runs (24 atoms): from 9 s (24 k-points, light settings) to 22 s (24 k-points, spin-polarised, light settings) on 4 vCPUs (AMD EPYC), summing to 2.9 min.", "revPBE single point, 33 runs (spin-polarised): from 5 s (24 atoms, 30 k-points, light settings) to 27 s (48 atoms, 12 k-points, light settings) on 16 vCPUs, summing to 5.0 min.", "revPBE relaxation, 13 runs (spin-polarised): from 8 s (24 atoms, 30 k-points, 2 steps) to 4.2 min (24 atoms, 120 k-points, 30 steps) on 16 vCPUs, summing to 12 min.", "revPBE single point with band energies, 2 runs (24 atoms, 64 k-points, spin-polarised): 18 s (bands at 41 k-points) and 24 s (bands at 92 k-points) on 16 vCPUs (AMD EPYC).", "Together these used 4.8 vCPU-hours."]}}